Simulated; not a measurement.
{"series": "P in place of Si at the interfaces of WSi2 (C11b)", "what_changes": "the other material or the faces that meet", "about": "These values are gathered from the members' own records, and the series may have further members that aren't given here. A pair of members is compared in the methods that have both. The methods disagree on it if two put it in opposite orders, each by more than any stated margin, and it's otherwise too close to tell if one is within that margin. Signs are counted likewise. A percentage is null where the mean size is within the margin. Agreement between methods doesn't show that they're right.", "quantities": [{"quantity": "segregation energy, in eV: the guest's lowest form at the interface less its lowest in the bulk, so negative where it's bound", "methods_and_checks": ["r²SCAN relaxations, from a learned potential's search, with the other methods as single points on those structures, scaled to their own lattices. They're at 0 K, with one guest in a small periodic cell. A guest is kept to its named sort of site, in the bulk too, though it may prefer another. In our tests on 6 cases at interfaces, twice the area moved the lowest segregation energy by 0.04 eV on average (8% of the mean size, and at most 0.11 eV), and the change in the work of separation by 0.07 eV on average (8% of the mean size, and at most 0.18 eV). Harder searches on other potentials found a form over 0.05 eV lower, in the bulk or at the interface, in none of 20 random cases, and on the faces in 4 of 20. None of those tests had a compound wire or SiO2. The perfect crystal's energy, from which a segregation energy counts, is corrected to a cell of 432 sites, by a method's own change there, or else by that of r²SCAN (or RPBE, for RPBE+D4). In MoSi2 and WSi2 a defect's energy can converge slowly with the cell's size. So a weak binding's sign may differ at a lower coverage. Too few measurements could be compared to pass or fail our segregation energies at interfaces. Against the only one, a loosely measured enthalpy at Al's interface with Al₂O₃, r²SCAN bound the guest too weakly, by 57% of the measured size."], "members": [{"member": "coincidence interface of tetragonal WSi2(110) with N-terminated TiN(111)", "r²SCAN": -0.78, "PBEsol": -0.69}, {"member": "coincidence interface of tetragonal WSi2(110) with Si-terminated 3C-SiC(111)", "r²SCAN": -1.16, "PBEsol": -0.99, "RPBE": -1.02}, {"member": "coincidence interface of tetragonal WSi2(110) with Ti-terminated TiN(111)", "r²SCAN": -0.77, "PBEsol": -0.73, "RPBE": -0.73}, {"member": "coincidence interface of tetragonal WSi2(110) with Ta-terminated WC-type TaN(0001)", "r²SCAN": -0.6, "PBEsol": -0.59, "RPBE": -0.59}]}, {"quantity": "change in the ideal work of separation, in eV for each guest, when the interface is parted into two free faces, with the guest on the face of the wire", "methods_and_checks": ["r²SCAN relaxations, from a learned potential's search, with the other methods as single points on those structures, scaled to their own lattices. They're at 0 K, with one guest in a small periodic cell. A guest is kept to its named sort of site, in the bulk too, though it may prefer another. In our tests on 6 cases at interfaces, twice the area moved the lowest segregation energy by 0.04 eV on average (8% of the mean size, and at most 0.11 eV), and the change in the work of separation by 0.07 eV on average (8% of the mean size, and at most 0.18 eV). Harder searches on other potentials found a form over 0.05 eV lower, in the bulk or at the interface, in none of 20 random cases, and on the faces in 4 of 20. None of those tests had a compound wire or SiO2. This sort missed its lab check, of the sign of a guest's effect on adhesion. With the guest in the lowest form that counted on either face, r²SCAN (in some cases r²SCAN+rVV10) had the right sign in 12 of 13 cases where it lowers a measured adhesion, and in 6 of 11 where it raises one (3 of 11 before we found values on oxides' faces unsound, and stopped counting them). With the guest kept on the wire's face those were 9 of 13 and 9 of 11. Most of the measurements are loose, and a bare face can be far more reactive than a real one."], "members": [{"member": "coincidence interface of tetragonal WSi2(110) with N-terminated TiN(111)", "note": "So its faces are metastable, and the value of a guest that disturbs them is unsure by up to about 0.8 eV.", "r²SCAN": -1.05, "PBEsol": -0.93, "RPBE": -1.04}, {"member": "coincidence interface of tetragonal WSi2(110) with Si-terminated 3C-SiC(111)", "note": "In r²SCAN, PBEsol and RPBE, on the faces, the cell without the guest is magnetic, and the guest can change its moments. ", "r²SCAN": 0.51, "PBEsol": 0.39, "RPBE": 0.33}, {"member": "coincidence interface of tetragonal WSi2(110) with Ti-terminated TiN(111)", "note": "In r²SCAN, PBEsol and RPBE, on the faces, the cell without the guest is magnetic, and the guest can change its moments. The clean WSi2 parts more easily within itself, so this isn't where the joint would break, and its own atoms may also gain by staying on the other face.", "r²SCAN": 0.12, "PBEsol": 0.13, "RPBE": 0.03}, {"member": "coincidence interface of tetragonal WSi2(110) with Ta-terminated WC-type TaN(0001)", "note": "In r²SCAN, on the faces, the cell without the guest is magnetic, which may be an artefact. The clean WSi2 parts more easily within itself, so this isn't where the joint would break, and its own atoms may also gain by staying on the other face.", "r²SCAN": -0.03, "PBEsol": -0.01, "RPBE": -0.1}], "agreement": {"margin": 0.05, "all methods": {"on_each_member's_sign": {"agree": 2, "disagree": 0, "too_close_to_tell": 2}, "on_each_pair's_order": {"agree": 6, "disagree": 0}}, "PBEsol against r²SCAN": {"on_each_member's_sign": {"agree": 3, "disagree": 0, "too_close_to_tell": 1}, "on_each_pair's_order": {"agree": 6, "disagree": 0}, "mean_difference": 0.0075, "mean_absolute_difference_as_percent_of_the_mean_size": 15.8, "mean_absolute_difference_in_changes_between_members_as_percent_of_their_mean_size": 15.1}, "RPBE against r²SCAN": {"on_each_member's_sign": {"agree": 2, "disagree": 0, "too_close_to_tell": 2}, "on_each_pair's_order": {"agree": 6, "disagree": 0}, "mean_difference": -0.0825, "mean_absolute_difference_as_percent_of_the_mean_size": 20.5, "mean_absolute_difference_in_changes_between_members_as_percent_of_their_mean_size": 12.2}}}, {"quantity": "change in the ideal work of separation, in eV for each guest, when the interface is parted into two free faces, with the guest on the face of the other material", "methods_and_checks": ["r²SCAN relaxations, from a learned potential's search, with the other methods as single points on those structures, scaled to their own lattices. They're at 0 K, with one guest in a small periodic cell. A guest is kept to its named sort of site, in the bulk too, though it may prefer another. In our tests on 6 cases at interfaces, twice the area moved the lowest segregation energy by 0.04 eV on average (8% of the mean size, and at most 0.11 eV), and the change in the work of separation by 0.07 eV on average (8% of the mean size, and at most 0.18 eV). Harder searches on other potentials found a form over 0.05 eV lower, in the bulk or at the interface, in none of 20 random cases, and on the faces in 4 of 20. None of those tests had a compound wire or SiO2. This sort missed its lab check, of the sign of a guest's effect on adhesion. With the guest in the lowest form that counted on either face, r²SCAN (in some cases r²SCAN+rVV10) had the right sign in 12 of 13 cases where it lowers a measured adhesion, and in 6 of 11 where it raises one (3 of 11 before we found values on oxides' faces unsound, and stopped counting them). With the guest kept on the wire's face those were 9 of 13 and 9 of 11. Most of the measurements are loose, and a bare face can be far more reactive than a real one."], "members": [{"member": "coincidence interface of tetragonal WSi2(110) with Si-terminated 3C-SiC(111)", "note": "In r²SCAN, PBEsol and RPBE, on the faces, the cell without the guest is magnetic, and the guest can change its moments. ", "r²SCAN": -0.33, "PBEsol": -0.27}, {"member": "coincidence interface of tetragonal WSi2(110) with Ti-terminated TiN(111)", "note": "In r²SCAN, PBEsol and RPBE, on the faces, the cell without the guest is magnetic, and the guest can change its moments. The clean WSi2 parts more easily within itself, so this isn't where the joint would break, and its own atoms may also gain by staying on the other face.", "r²SCAN": -0.66, "PBEsol": -0.13, "RPBE": -0.7}, {"member": "coincidence interface of tetragonal WSi2(110) with Ta-terminated WC-type TaN(0001)", "note": "In r²SCAN, on the faces, the cell without the guest is magnetic, which may be an artefact. The clean WSi2 parts more easily within itself, so this isn't where the joint would break, and its own atoms may also gain by staying on the other face.", "r²SCAN": -1.45, "PBEsol": -0.86, "RPBE": -1.44}]}]}